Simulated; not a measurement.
{"formula": "Sr2PdPt3Sn4", "space_group": "P-4m2", "property": "relaxed structure and formation energy", "method": {"name": "r²SCAN", "program": "our DFT code", "known_error": "On alloys and other crystals with few anions or none in our tests, it missed measured formation enthalpies by 0.05 eV per atom and volumes by 1.5% on average. Its competing phases and elements may have used any of our builds. Put on one zero, their energies agreed within 0.13 meV per atom in nine of ten, but about one magnetic run in fifty ended in another state."}, "notes": ["A learned potential took the relaxation's first steps, and DFT finished it. No distortion of lower symmetry was looked for, except any that an order of spins or orbitals brings, so the crystal may be unstable against one.", "The values with spin–orbit coupling rest on a further run, with no atom moved. All the others leave it out. In our tests on six compounds, our DFT code and VASP differed by 0.01 eV per atom on average in the coupling's effect on the formation energy.", "The hull is built from a list of measured and predicted phases of these elements, in the same method. Most of those were relaxed by a learned potential and then loosely by DFT, which in a few left the potential's cell as it was.", "In our tests the cohesive energies of 22 transition metals missed by 0.4 eV per atom on average, and a compound carries its elements' errors in proportion.", "The states at the Fermi level are averaged over about 0.1 eV.", "A label such as Pt1 counts that element's sites, in the structure's order.", "The formation energy is relative to fcc Sr (ferromagnetic in r²SCAN, unlike the real metal; the moments lower that metal by about 8 meV per Sr atom), fcc Pd (ferromagnetic in r²SCAN, unlike the real metal; the moments lower that metal by about 10 meV per Pd atom), fcc Pt and grey Sn.", "Our list of phases has no other structure of this formula, so none was compared.", "r²SCAN puts grey tin, the reference for Sn, about 0.1 eV per atom too far below white tin, the metal (against the real difference in Mehl et al., arXiv:2010.07168). So a metal's formation energy can be about 0.1 eV too high for each Sn atom, as our fit to measured intermetallics also finds, with a wide scatter. That changes its energy above the hull only where elemental Sn is a competing phase."], "structure": {"cell": {"a": 4.666, "c": 10.645}, "sites": [["Sr", "2g", 0, 0.5, 0.2451], ["Pd", "1a", 0, 0, 0], ["Pt", "1b", 0.5, 0.5, 0], ["Pt", "2g", 0, 0.5, 0.6273], ["Sn", "1c", 0.5, 0.5, 0.5], ["Sn", "1d", 0, 0, 0.5], ["Sn", "2g", 0, 0.5, 0.8774]], "relaxed_in": "r²SCAN", "before_relaxation": {"source": "a calculated one from the Alexandria database", "space_group": "P-4m2", "cell": {"a": 4.679, "c": 10.828}, "sites": [["Sr", "2g", 0, 0.5, 0.245], ["Pd", "1a", 0, 0, 0], ["Pt", "1b", 0.5, 0.5, 0], ["Pt", "2g", 0, 0.5, 0.6302], ["Sn", "1c", 0.5, 0.5, 0.5], ["Sn", "1d", 0, 0, 0.5], ["Sn", "2g", 0, 0.5, 0.877]]}}, "values": {"formation_energy_eV_per_atom": -0.843, "energy_above_hull_meV_per_atom": 0, "cohesive_energy_eV_per_atom": 4.62, "band_gap_eV": 0.0, "states_at_fermi_level_per_eV_per_atom": 0.43, "unenhanced_sommerfeld_coefficient_mJ_per_K2_per_mol_of_atoms": 1.0, "density_g_per_cm3": 9.61, "volume_Å3_per_atom": 23.17, "magnetic_order": "none", "formation_energy_with_spin_orbit_eV_per_atom": -0.821, "band_gap_with_spin_orbit_eV": 0.0, "states_at_fermi_level_with_spin_orbit_per_eV_per_atom": 0.43, "dimensions_of_bonding": 3, "is_polar": false, "nearest_neighbours_Å": {"Pt–Sn": 2.66, "Pd–Sn": 2.67, "Sr–Pd": 3.5}, "neighbours": {"Sr": "2 Pd at 3.50 Å, 6 Pt (2 at 3.50 and 4 at 3.57 Å) and 8 Sn (4 at 3.55 and 4 at 3.58 Å) [1 more Sn at 3.91 Å]", "Pd": "4 Sn at 2.67 Å, 4 Pt at 3.30 Å and 4 Sr at 3.50 Å", "Pt1": "4 Sn at 2.67 Å, 4 Pd at 3.30 Å and 4 Sr at 3.50 Å", "Pt2": "5 Sn (1 at 2.66 and 4 at 2.70 Å) and 4 Sr at 3.57 Å", "Sn1 and Sn2": "4 Pt at 2.70 Å, 4 Sn at 3.30 Å and 4 Sr at 3.58 Å [distorted cuboctahedron]", "Sn3": "3 Pt (1 at 2.66 and 2 at 2.67 Å), 2 Pd at 2.67 Å and 4 Sr at 3.55 Å [1 more Sr at 3.91 Å]"}, "lowest_mixture_of_other_formulas": [{"formula": "SrPt2Sn2", "space_group": "P2_1/m", "share_of_atoms": 0.75, "formation_energy_eV_per_atom": -0.862, "structure_is_from": "OQMD"}, {"formula": "SrPd2Sn2", "space_group": "P2_1/m", "share_of_atoms": 0.25, "formation_energy_eV_per_atom": -0.747, "structure_is_from": "OQMD"}], "energy_above_that_mixture_meV_per_atom": -10}, "notes_on_the_results": {"notes": ["The relaxed crystal is itself among the listed phases, one from Alexandria.", "No lower state came from starting with parallel spins."]}, "run_times": {"relaxation_and_ground_state": ["The learned potential PET-MAD, first guess at the structure, which DFT may not use (10 atoms): 17 s on 4 vCPUs (AMD EPYC).", "Our DFT code, r²SCAN single point, 5 runs (10 atoms): from 16 s (144 k-points, light settings) to 28 s (384 k-points) on 4 vCPUs (AMD EPYC), summing to 1.9 min.", "Our DFT code, r²SCAN relaxation (10 atoms, 192 k-points, 5 steps): 15 s on 16 vCPUs (AMD EPYC).", "Our DFT code, r²SCAN single point with band energies (10 atoms, 196 k-points, bands at 121 k-points): 15 s on 16 vCPUs (AMD EPYC).", "Our DFT code, r²SCAN single point with density of states (10 atoms, 147 k-points, 1,176-point k-mesh for the density of states): 16 s on 16 vCPUs (AMD EPYC).", "Our DFT code, r²SCAN+SOC single point with density of states (10 atoms, 147 k-points, 1,176-point k-mesh for the density of states): 46 s on 16 vCPUs (AMD EPYC).", "Together these used 33 vCPU-minutes."]}}